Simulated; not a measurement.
{"material": "ScRh₃ on 6H-SiC(0001)", "family": "contacts to silicon carbide", "design": {"semiconductor": "6H-SiC", "face": "(0001)", "contact": "ScRh3"}, "name": "ScRh₃ on 6H-SiC(0001)", "semiconductor": "6H-SiC", "semiconductor_face": "(0001)", "contact": "ScRh3", "contact_structure": "relaxed from COD 2310176", "contact_space_group": "Pm-3m", "spin": "none, so any magnetic order is left out", "terminating_element": null, "segregated_element": null, "method": "Periodic cells of alternating semiconductor and contact, each with two interfaces and its own orientation of the contact, which takes the strain. The learned potential PET-MAD chose each cell's endings and arrangement. Our DFT code then relaxed all but the semiconductor's middle in r²SCAN (PAW, 480 eV). A barrier joins r²SCAN's Fermi level to the bulk's HSE06 band edges through the electrostatic potential in that middle, with spin–orbit coupling in the valence edge. It is the named face's, and the interface energy is the mean of that face's and the opposite one's. The interface energy is against the bulk semiconductor and the strained contact, whose strain energy is the learned potential's, at the chemical potentials given, which are in the middle of any range that is left free, and against the pure element for any added atoms. That with no reservoir has each cell at the potentials that favour it least, of those that the two crystals allow. A relaxation has settled once its forces are under 0.12 eV/Å and the next step promises under 0.03 eV, or once they are under 0.35 eV/Å and two steps have gained under 0.03 eV.", "check_against_measurements": {"summary": "This method failed its comparison with measurements on such contacts. Against 8 published barriers of cleanly laid or reacted contacts on bare 6H-SiC, it was 0.39 eV off (root mean square), and 0.18 eV too high on average. Seven more, on oxygen-covered 3C-SiC, were 0.71 eV too low. Over all 15, the difference between two contacts was 0.51 eV off, which is worse than the 0.41 eV of predicting none, and had the right sign in only 12 of 23 pairs that differ by 0.2 eV or more. Most compounds, and interface energies, are unchecked. The calculated gaps are 0.11 to 0.14 eV under the measured ones in Hara's thesis (Kyoto University). So these values are this method's, and aren't known to be a real contact's.", "properties": {}}, "notes": ["on this polar face the barrier is rough, as the potential's slope in the semiconductor's middle is followed in a straight line to the face", "every interface is clean and at 0 K; the search lets the outer 3 to 4 Å of each crystal mix, which for a reactive metal can take up most or all of the contact, as that may be only 11 Å thick", "the search is short and can miss the lowest arrangement, and the barriers have no image lowering or band bending", "the k-mesh is shifted to leave out the zone's centre, so states at a band's very edge aren't sampled; a negative barrier means that the Fermi level lies in the band, and its size is rough", "VASP supplied the band edges' small steps from the k-mesh to the true extrema, and the spin–orbit shift", "the search could add or remove outer atoms, so the element that meets the contact needn't be the one that usually ends this face"], "caution": "Some of these results are doubtful; see the notes after them.", "electron_barrier_eV": 0.97, "hole_barrier_eV": 1.94, "hse06_band_gap_eV": 2.91, "interface_energy_J_per_m2": 0.38, "interface_energy_with_no_reservoir_J_per_m2": 0.81, "values_are": "means over the cells", "cells_without_a_result": 0, "barrier_standard_error_eV": 0.19, "barrier_standard_error_is": "from the 0.27 eV by which such a contact's cells usually scatter", "chemical_potentials_against_the_elements_eV": {"Si": -0.36, "C": -0.36, "Sc": -1.31, "Rh": -0.44}, "cells": [{"contact_face": "(111)", "contact_strains_percent": [-3.3, -3.3], "area_angstrom2": 24.6, "formula": "C24Rh18Sc6Si27", "electron_barrier_eV": 1.09, "hole_barrier_eV": 1.82, "interface_energy_J_per_m2": 0.09, "rough_electron_barrier_at_the_opposite_face_eV": 1.85, "k_mesh": [6, 6, 1], "largest_force_eV_per_angstrom": 0.076, "relaxation_settled": true, "thickest_mixed_layer_angstrom": 1.9, "contact_atoms": 24, "contact_atoms_over_3.6_angstrom_from_the_semiconductors": 12, "structure_from_the_learned_potential": {"lattice_angstrom": [[0.0, 5.329, 0.0], [-4.615, -2.664, 0.0], [1.165, 2.435, 36.374]], "species": ["Sc", "Rh", "Rh", "Rh", "Rh", "Rh", "Rh", "Sc", "Si", "Si", "C", "C", "C", "Si", "Si", "Si", "C", "C", "C", "Si", "Si", "Si", "C", "C", "C", "Si", "Si", "Si", "C", "C", "C", "Si", "Si", "Si", "C", "C", "C", "Si", "Si", "Si", "C", "C", "C", "Si", "Si", "Si", "C", "C", "C", "Si", "Si", "Si", "C", "C", "C", "Si", "Si", "Si", "Rh", "Rh", "Rh", "Sc", "Si", "Sc", "Rh", "Rh", "Rh", "Rh", "Sc", "Rh", "Rh", "Rh", "Sc", "Rh", "Rh"], "cartesian_positions_angstrom": [[-1.54, -0.886, -13.718], [-3.832, 3.085, -13.578], [-3.832, 0.471, -13.558], [-1.57, 1.778, -13.575], [-3.094, -0.897, -11.33], [-0.767, 0.457, -11.332], [-0.76, 3.092, -11.327], [-3.076, 1.773, -10.457], [-1.54, -0.889, -9.664], [-0.002, 1.77, -9.647], [-3.078, 1.776, -7.947], [-1.54, -0.889, -7.829], [-0.001, 1.776, -7.822], [-4.571, 2.634, -7.245], [-3.075, 0.054, -7.245], [-1.588, 2.639, -7.246], [-3.078, 0.005, -5.345], [0.003, -0.003, -5.344], [-1.545, 2.662, -5.344], [-0.001, 1.776, -4.724], [-1.539, 4.441, -4.724], [-3.078, 1.776, -4.715], [0.0, 1.776, -2.831], [-1.538, 4.441, -2.831], [-3.077, 1.776, -2.831], [-1.538, 0.888, -2.204], [-3.077, -1.776, -2.204], [0.0, 3.553, -2.204], [-1.538, 0.888, -0.317], [-3.077, -1.776, -0.317], [0.0, 3.553, -0.317], [-3.077, 0.0, 0.314], [0.0, 0.0, 0.314], [-1.538, 2.664, 0.314], [-3.077, 0.0, 2.206], [0.0, 0.0, 2.206], [-1.538, 2.664, 2.206], [-1.538, 0.888, 2.831], [-3.077, -1.776, 2.831], [0.0, 3.553, 2.831], [-1.538, 0.89, 4.719], [-3.076, -1.775, 4.72], [-0.001, 3.552, 4.721], [0.001, 1.774, 5.35], [-1.538, 4.444, 5.349], [-3.078, 1.777, 5.347], [-4.613, -0.893, 7.238], [-1.538, 4.448, 7.239], [-3.078, 1.778, 7.237], [-1.535, 2.67, 7.853], [-3.081, 0.002, 7.872], [-4.614, 2.661, 7.879], [-1.534, 2.674, 9.737], [-3.097, -0.003, 9.779], [-0.015, 5.309, 9.787], [-0.026, 1.766, 10.399], [-3.031, 1.77, 10.401], [-1.569, -0.893, 10.463], [-4.154, 2.869, 12.237], [-1.789, 1.504, 12.483], [-1.755, 4.218, 12.788], [-4.11, 0.175, 13.451], [-2.906, 2.724, 14.179], [-1.119, 0.287, 15.116], [-1.119, 2.925, 15.779], [-3.459, -1.056, 15.896], [-3.474, 1.537, 16.079], [-4.219, -2.428, 18.172], [-1.891, -1.1, 18.152], [-1.886, 1.55, 18.141], [-4.234, 0.194, 18.177], [-1.143, 2.895, 20.448], [-3.443, 1.559, 20.516], [-3.432, -1.108, 20.45], [-1.143, 0.213, 20.438]]}, "structure_relaxed_in_r2scan": {"lattice_angstrom": [[0.0, 5.329, 0.0], [-4.615, -2.664, 0.0], [1.16, 2.459, 36.352]], "species": ["Sc", "Rh", "Rh", "Rh", "Rh", "Rh", "Rh", "Sc", "Si", "Si", "C", "C", "C", "Si", "Si", "Si", "C", "C", "C", "Si", "Si", "Si", "C", "C", "C", "Si", "Si", "Si", "C", "C", "C", "Si", "Si", "Si", "C", "C", "C", "Si", "Si", "Si", "C", "C", "C", "Si", "Si", "Si", "C", "C", "C", "Si", "Si", "Si", "C", "C", "C", "Si", "Si", "Si", "Rh", "Rh", "Rh", "Sc", "Si", "Sc", "Rh", "Rh", "Rh", "Rh", "Sc", "Rh", "Rh", "Rh", "Sc", "Rh", "Rh"], "cartesian_positions_angstrom": [[-1.54, -0.893, -13.695], [-3.83, 3.084, -13.572], [-3.827, 0.477, -13.577], [-1.571, 1.775, -13.582], [-3.095, -0.888, -11.325], [-0.762, 0.461, -11.322], [-0.759, 3.095, -11.328], [-3.077, 1.776, -10.467], [-1.54, -0.89, -9.657], [-0.003, 1.779, -9.62], [-3.077, 1.777, -7.945], [-1.54, -0.889, -7.827], [-0.0, 1.777, -7.805], [-4.573, 2.636, -7.245], [-3.074, 0.051, -7.245], [-1.585, 2.641, -7.244], [-3.075, 0.004, -5.344], [0.003, -0.003, -5.344], [-1.544, 2.663, -5.344], [-0.0, 1.777, -4.727], [-1.538, 4.441, -4.725], [-3.077, 1.776, -4.717], [0.0, 1.776, -2.831], [-1.538, 4.441, -2.831], [-3.077, 1.776, -2.831], [-1.538, 0.888, -2.204], [-3.077, -1.776, -2.204], [0.0, 3.553, -2.204], [-1.538, 0.888, -0.317], [-3.077, -1.776, -0.317], [0.0, 3.553, -0.317], [-3.077, 0.0, 0.314], [0.0, 0.0, 0.314], [-1.538, 2.664, 0.314], [-3.077, 0.0, 2.206], [0.0, 0.0, 2.206], [-1.538, 2.664, 2.206], [-1.538, 0.888, 2.831], [-3.077, -1.776, 2.831], [0.0, 3.553, 2.831], [-1.536, 0.888, 4.722], [-3.074, -1.777, 4.723], [0.001, 3.552, 4.725], [0.003, 1.774, 5.346], [-1.537, 4.443, 5.348], [-3.075, 1.775, 5.347], [-4.61, -0.895, 7.237], [-1.535, 4.445, 7.245], [-3.074, 1.776, 7.24], [-1.53, 2.665, 7.857], [-3.08, 0.0, 7.874], [-4.608, 2.66, 7.873], [-1.531, 2.676, 9.742], [-3.101, 0.0, 9.782], [-0.016, 5.308, 9.78], [-0.023, 1.765, 10.392], [-3.038, 1.778, 10.401], [-1.569, -0.889, 10.458], [-4.155, 2.921, 12.239], [-1.838, 1.492, 12.484], [-1.721, 4.216, 12.776], [-4.107, 0.165, 13.503], [-2.899, 2.739, 14.17], [-1.12, 0.286, 15.138], [-1.126, 2.925, 15.804], [-3.46, -1.057, 15.914], [-3.48, 1.544, 16.064], [-4.24, -2.447, 18.174], [-1.911, -1.106, 18.174], [-1.918, 1.539, 18.147], [-4.253, 0.193, 18.168], [-1.144, 2.908, 20.445], [-3.447, 1.577, 20.517], [-3.441, -1.088, 20.454], [-1.143, 0.239, 20.418]]}}, {"contact_face": "(100)", "contact_strains_percent": [0.5, -3.3], "area_angstrom2": 73.8, "formula": "C72Rh59Sc19Si83", "electron_barrier_eV": 0.85, "hole_barrier_eV": 2.05, "interface_energy_J_per_m2": 0.66, "rough_electron_barrier_at_the_opposite_face_eV": 0.91, "k_mesh": [6, 2, 1], "largest_force_eV_per_angstrom": 0.075, "relaxation_settled": true, "thickest_mixed_layer_angstrom": 1.2, "contact_atoms": 78, "contact_atoms_over_3.6_angstrom_from_the_semiconductors": 46, "structure_from_the_learned_potential": {"lattice_angstrom": [[0.0, 5.329, 0.0], [-13.845, -2.664, 0.0], [-3.159, 0.89, 37.889]], "species": ["Sc", "Sc", "Rh", "Rh", "Sc", "Sc", "Sc", "Rh", "Rh", "Rh", "Si", "Rh", "Rh", "Rh", "Rh", "Rh", "Rh", "Rh", "Rh", "Rh", "Si", "Si", "Si", "Si", "Si", "Si", "Si", "Si", "Si", "C", "C", "C", "C", "C", "C", "C", "C", "C", "Si", "Si", "Si", "Si", "Si", "Si", "Si", "Si", "Si", "C", "C", "C", "C", "C", "C", "C", "C", "C", "Si", "Si", "Si", "Si", "Si", "Si", "Si", "Si", "Si", "C", "C", "C", "C", "C", "C", "C", "C", "C", "Si", "Si", "Si", "Si", "Si", "Si", "Si", "Si", "Si", "C", "C", "C", "C", "C", "C", "C", "C", "C", "Si", "Si", "Si", "Si", "Si", "Si", "Si", "Si", "Si", "C", "C", "C", "C", "C", "C", "C", "C", "C", "Si", "Si", "Si", "Si", "Si", "Si", "Si", "Si", "Si", "C", "C", "C", "C", "C", "C", "C", "C", "C", "Si", "Si", "Si", "Si", "Si", "Si", "Si", "Si", "Si", "C", "C", "C", "C", "C", "C", "C", "C", "C", "Si", "Si", "Si", "Si", "Si", "Si", "Si", "Si", "Si", "C", "C", "C", "C", "C", "C", "C", "C", "C", "Si", "Si", "Si", "Si", "Si", "Si", "Si", "Si", "Si", "Rh", "Rh", "Rh", "Rh", "Rh", "Sc", "Sc", "Sc", "Sc", "Si", "Rh", "Rh", "Rh", "Rh", "Rh", "Rh", "Rh", "Rh", "Rh", "Rh", "Sc", "Sc", "Sc", "Sc", "Sc", "Rh", "Rh", "Rh", "Rh", "Rh", "Rh", "Rh", "Rh", "Rh", "Rh", "Rh", "Rh", "Rh", "Rh", "Rh", "Sc", "Sc", "Sc", "Sc", "Sc", "Rh", "Rh", "Rh", "Rh", "Rh", "Rh", "Rh", "Rh", "Rh", "Rh", "Rh", "Rh", "Rh", "Rh", "Rh"], "cartesian_positions_angstrom": [[-1.52, 4.429, -13.62], [-4.546, 2.057, -13.584], [-1.67, 1.848, -13.452], [-4.332, -0.688, -13.429], [-7.135, -0.675, -13.349], [-9.986, 1.907, -13.304], [-12.728, -0.782, -13.33], [-12.728, 1.89, -13.289], [-9.924, -0.757, -13.234], [-7.214, 1.973, -13.243], [-2.979, 0.57, -11.996], [-0.36, 3.239, -11.197], [-3.079, 3.064, -11.208], [-5.834, 3.466, -11.177], [-0.748, 0.555, -11.159], [-5.19, 0.781, -11.168], [-8.639, 3.243, -11.112], [-11.323, 0.606, -11.123], [-11.572, -2.066, -11.077], [-8.371, 0.585, -11.072], [-6.695, 1.819, -9.792], [-12.765, 1.808, -9.773], [-13.259, -0.896, -9.761], [-9.782, 1.815, -9.747], [-10.2, -0.832, -9.742], [-1.802, 4.418, -9.719], [-4.34, 4.464, -9.717], [-7.315, -0.862, -9.69], [-3.121, 1.38, -9.695], [-6.242, 1.779, -7.908], [-13.752, -0.901, -7.9], [-12.375, 1.786, -7.893], [-9.323, 1.795, -7.879], [-10.673, -0.866, -7.88], [-7.636, -0.873, -7.841], [-1.558, 4.412, -7.845], [-4.595, 4.425, -7.846], [-3.074, 1.722, -7.846], [-1.503, 2.632, -7.278], [-4.648, 2.64, -7.276], [-12.253, 0.018, -7.25], [-10.819, 2.692, -7.24], [-7.746, 2.676, -7.24], [-0.021, -0.003, -7.227], [-9.192, 0.03, -7.218], [-6.128, 0.014, -7.222], [-3.075, -0.039, -7.175], [-12.291, 0.007, -5.356], [-9.216, 0.015, -5.337], [-10.79, 2.678, -5.35], [-6.144, 0.003, -5.34], [-7.711, 2.67, -5.349], [-3.076, -0.016, -5.312], [-4.626, 2.652, -5.369], [-0.01, -0.001, -5.343], [-1.529, 2.648, -5.37], [0.007, 1.775, -4.72], [-10.762, -0.879, -4.713], [-12.312, 1.78, -4.713], [-7.688, -0.883, -4.711], [-9.242, 1.788, -4.712], [-4.617, 4.429, -4.709], [-6.16, 1.777, -4.717], [-1.536, 4.427, -4.71], [-3.077, 1.77, -4.721], [0.0, 1.776, -2.831], [-10.768, -0.888, -2.831], [-12.307, 1.776, -2.831], [-7.692, -0.888, -2.831], [-9.23, 1.776, -2.831], [-4.615, 4.441, -2.831], [-6.153, 1.776, -2.831], [-1.538, 4.441, -2.831], [-3.077, 1.776, -2.831], [-1.538, 0.888, -2.204], [-12.307, -1.776, -2.204], [0.0, 3.553, -2.204], [-9.23, -1.776, -2.204], [-10.768, 0.888, -2.204], [-6.153, 3.553, -2.204], [-7.692, 0.888, -2.204], [-3.077, 3.553, -2.204], [-4.615, 0.888, -2.204], [-1.538, 0.888, -0.317], [-12.307, -1.776, -0.317], [0.0, 3.553, -0.317], [-9.23, -1.776, -0.317], [-10.768, 0.888, -0.317], [-6.153, 3.553, -0.317], [-7.692, 0.888, -0.317], [-3.077, 3.553, -0.317], [-4.615, 0.888, -0.317], [-12.307, 0.0, 0.314], [-9.23, 0.0, 0.314], [-10.768, 2.664, 0.314], [-6.153, 0.0, 0.314], [-7.692, 2.664, 0.314], [-3.077, 0.0, 0.314], [-4.615, 2.664, 0.314], [0.0, 0.0, 0.314], [-1.538, 2.664, 0.314], [-12.307, 0.0, 2.206], [-9.23, 0.0, 2.206], [-10.768, 2.664, 2.206], [-6.153, 0.0, 2.206], [-7.692, 2.664, 2.206], [-3.077, 0.0, 2.206], [-4.615, 2.664, 2.206], [0.0, 0.0, 2.206], [-1.538, 2.664, 2.206], [-1.538, 0.888, 2.831], [-12.307, -1.776, 2.831], [0.0, 3.553, 2.831], [-9.23, -1.776, 2.831], [-10.768, 0.888, 2.831], [-6.153, 3.553, 2.831], [-7.692, 0.888, 2.831], [-3.077, 3.553, 2.831], [-4.615, 0.888, 2.831], [-1.547, 0.886, 4.723], [-12.309, -1.769, 4.714], [-0.003, 3.554, 4.722], [-9.223, -1.779, 4.719], [-10.764, 0.894, 4.724], [-6.153, 3.553, 4.727], [-7.69, 0.886, 4.731], [-3.074, 3.552, 4.728], [-4.62, 0.89, 4.732], [-0.011, 1.773, 5.334], [-10.76, -0.891, 5.326], [-12.309, 1.786, 5.328], [-7.691, -0.892, 5.355], [-9.222, 1.779, 5.351], [-4.613, 4.438, 5.343], [-6.159, 1.781, 5.356], [-1.537, 4.442, 5.351], [-3.083, 1.777, 5.35], [-10.759, -0.902, 7.207], [-12.309, 1.79, 7.215], [-0.016, 1.774, 7.225], [-4.608, 4.433, 7.242], [-9.221, 1.785, 7.257], [-7.69, -0.889, 7.259], [-6.163, 1.785, 7.263], [-3.087, 1.777, 7.258], [-1.529, 4.446, 7.261], [-12.305, 0.001, 7.77], [-10.772, 2.654, 7.846], [-3.076, -0.004, 7.858], [-9.238, 0.003, 7.853], [-6.143, 0.001, 7.859], [-4.632, 2.664, 7.881], [-1.542, 2.666, 7.868], [-13.827, 2.676, 7.884], [-7.691, 2.677, 7.922], [-12.299, -0.02, 9.611], [-6.127, -0.009, 9.739], [-9.269, 0.002, 9.759], [-10.783, 2.612, 9.76], [-3.077, -0.006, 9.76], [-1.543, 2.676, 9.797], [-4.646, 2.654, 9.806], [-13.797, -2.639, 9.828], [-7.692, 2.695, 9.88], [-10.826, -0.932, 10.275], [-3.098, 1.78, 10.357], [-1.494, 4.468, 10.373], [-9.238, 1.766, 10.429], [-4.628, 4.431, 10.427], [-13.785, -0.793, 10.424], [-12.3, 1.651, 10.438], [-7.693, -0.77, 10.459], [-6.189, 1.698, 10.502], [-2.928, 0.06, 12.053], [-10.755, 2.806, 12.132], [-4.654, 2.642, 12.189], [-12.983, 0.177, 12.496], [-7.383, 0.199, 12.606], [-13.528, -2.522, 12.679], [-7.694, 2.84, 12.692], [-1.845, 2.767, 12.705], [-10.136, 0.159, 12.775], [-4.98, 0.124, 13.172], [-11.707, -1.217, 14.479], [-3.412, 1.442, 14.494], [-3.423, 4.096, 14.495], [-11.699, 1.504, 14.512], [-6.189, 4.099, 14.588], [-8.94, -1.193, 14.605], [-6.171, 1.527, 14.609], [-8.929, 1.508, 14.617], [-0.659, 4.123, 14.624], [-0.652, 1.464, 14.635], [-10.354, 0.158, 16.542], [-7.582, 2.818, 16.638], [-2.026, 2.791, 16.582], [-13.082, 2.808, 16.551], [-4.785, 0.137, 16.556], [-10.345, 2.826, 16.54], [-7.556, 0.152, 16.543], [-2.05, 0.123, 16.509], [-13.069, 0.142, 16.517], [-4.754, 2.805, 16.538], [-8.972, 1.481, 18.536], [-6.17, 4.14, 18.536], [-0.622, 4.131, 18.525], [-11.732, -1.181, 18.535], [-3.395, 1.458, 18.538], [-11.734, 1.482, 18.538], [-8.978, -1.173, 18.54], [-3.391, 4.126, 18.541], [-0.625, 1.458, 18.524], [-6.171, 1.471, 18.533], [-10.38, 0.166, 20.53], [-7.589, 2.817, 20.494], [-1.981, 2.786, 20.513], [-13.105, 2.81, 20.57], [-4.777, 0.134, 20.503], [-10.378, 2.822, 20.544], [-7.592, 0.155, 20.506], [-1.981, 0.126, 20.527], [-13.106, 0.144, 20.572], [-4.771, 2.79, 20.508], [-8.984, 1.505, 22.494], [-6.186, 4.128, 22.422], [-0.637, 4.129, 22.59], [-11.729, -1.182, 22.588], [-3.367, 1.448, 22.48], [-11.732, 1.482, 22.585], [-9.012, -1.134, 22.47], [-3.349, 4.082, 22.449], [-0.637, 1.47, 22.583], [-6.181, 1.468, 22.44]]}, "structure_relaxed_in_r2scan": {"lattice_angstrom": [[0.0, 5.329, 0.0], [-13.845, -2.664, 0.0], [-3.173, 0.85, 37.891]], "species": ["Sc", "Sc", "Rh", "Rh", "Sc", "Sc", "Sc", "Rh", "Rh", "Rh", "Si", "Rh", "Rh", "Rh", "Rh", "Rh", "Rh", "Rh", "Rh", "Rh", "Si", "Si", "Si", "Si", "Si", "Si", "Si", "Si", "Si", "C", "C", "C", "C", "C", "C", "C", "C", "C", "Si", "Si", "Si", "Si", "Si", "Si", "Si", "Si", "Si", "C", "C", "C", "C", "C", "C", "C", "C", "C", "Si", "Si", "Si", "Si", "Si", "Si", "Si", "Si", "Si", "C", "C", "C", "C", "C", "C", "C", "C", "C", "Si", "Si", "Si", "Si", "Si", "Si", "Si", "Si", "Si", "C", "C", "C", "C", "C", "C", "C", "C", "C", "Si", "Si", "Si", "Si", "Si", "Si", "Si", "Si", "Si", "C", "C", "C", "C", "C", "C", "C", "C", "C", "Si", "Si", "Si", "Si", "Si", "Si", "Si", "Si", "Si", "C", "C", "C", "C", "C", "C", "C", "C", "C", "Si", "Si", "Si", "Si", "Si", "Si", "Si", "Si", "Si", "C", "C", "C", "C", "C", "C", "C", "C", "C", "Si", "Si", "Si", "Si", "Si", "Si", "Si", "Si", "Si", "C", "C", "C", "C", "C", "C", "C", "C", "C", "Si", "Si", "Si", "Si", "Si", "Si", "Si", "Si", "Si", "Rh", "Rh", "Rh", "Rh", "Rh", "Sc", "Sc", "Sc", "Sc", "Si", "Rh", "Rh", "Rh", "Rh", "Rh", "Rh", "Rh", "Rh", "Rh", "Rh", "Sc", "Sc", "Sc", "Sc", "Sc", "Rh", "Rh", "Rh", "Rh", "Rh", "Rh", "Rh", "Rh", "Rh", "Rh", "Rh", "Rh", "Rh", "Rh", "Rh", "Sc", "Sc", "Sc", "Sc", "Sc", "Rh", "Rh", "Rh", "Rh", "Rh", "Rh", "Rh", "Rh", "Rh", "Rh", "Rh", "Rh", "Rh", "Rh", "Rh"], "cartesian_positions_angstrom": [[-1.504, 4.47, -13.645], [-4.546, 2.115, -13.577], [-1.616, 1.898, -13.481], [-4.283, -0.627, -13.412], [-7.097, -0.659, -13.378], [-9.976, 1.938, -13.33], [-12.672, -0.743, -13.358], [-12.717, 1.916, -13.303], [-9.883, -0.718, -13.276], [-7.204, 1.999, -13.264], [-2.904, 0.68, -12.008], [-0.309, 3.201, -11.234], [-3.055, 3.085, -11.182], [-5.865, 3.494, -11.186], [-0.647, 0.49, -11.227], [-5.143, 0.788, -11.169], [-8.67, 3.27, -11.145], [-11.254, 0.637, -11.166], [-11.578, -2.047, -11.111], [-8.299, 0.614, -11.099], [-6.628, 1.82, -9.791], [-12.709, 1.78, -9.794], [-13.3, -0.923, -9.758], [-9.704, 1.795, -9.751], [-10.252, -0.836, -9.746], [-1.784, 4.468, -9.749], [-4.342, 4.457, -9.725], [-7.375, -0.884, -9.683], [-3.208, 1.398, -9.683], [-6.239, 1.776, -7.896], [-13.767, -0.906, -7.902], [-12.372, 1.781, -7.896], [-9.316, 1.79, -7.874], [-10.683, -0.87, -7.874], [-7.648, -0.88, -7.834], [-1.56, 4.423, -7.863], [-4.598, 4.425, -7.848], [-3.093, 1.726, -7.841], [-1.515, 2.641, -7.294], [-4.653, 2.647, -7.269], [-12.265, 0.016, -7.252], [-10.815, 2.685, -7.243], [-7.743, 2.67, -7.233], [-0.022, -0.009, -7.235], [-9.201, 0.027, -7.214], [-6.134, 0.007, -7.226], [-3.077, -0.04, -7.182], [-12.294, 0.004, -5.353], [-9.218, 0.01, -5.331], [-10.79, 2.672, -5.346], [-6.145, 0.001, -5.337], [-7.712, 2.666, -5.341], [-3.077, -0.017, -5.313], [-4.629, 2.652, -5.361], [-0.011, -0.003, -5.344], [-1.532, 2.648, -5.375], [0.002, 1.773, -4.726], [-10.766, -0.883, -4.717], [-12.314, 1.778, -4.718], [-7.688, -0.886, -4.715], [-9.243, 1.783, -4.714], [-4.618, 4.429, -4.714], [-6.161, 1.775, -4.718], [-1.537, 4.425, -4.718], [-3.078, 1.769, -4.726], [0.0, 1.776, -2.831], [-10.768, -0.888, -2.831], [-12.307, 1.776, -2.831], [-7.692, -0.888, -2.831], [-9.23, 1.776, -2.831], [-4.615, 4.441, -2.831], [-6.153, 1.776, -2.831], [-1.538, 4.441, -2.831], [-3.077, 1.776, -2.831], [-1.538, 0.888, -2.204], [-12.307, -1.776, -2.204], [0.0, 3.553, -2.204], [-9.23, -1.776, -2.204], [-10.768, 0.888, -2.204], [-6.153, 3.553, -2.204], [-7.692, 0.888, -2.204], [-3.077, 3.553, -2.204], [-4.615, 0.888, -2.204], [-1.538, 0.888, -0.317], [-12.307, -1.776, -0.317], [0.0, 3.553, -0.317], [-9.23, -1.776, -0.317], [-10.768, 0.888, -0.317], [-6.153, 3.553, -0.317], [-7.692, 0.888, -0.317], [-3.077, 3.553, -0.317], [-4.615, 0.888, -0.317], [-12.307, 0.0, 0.314], [-9.23, 0.0, 0.314], [-10.768, 2.664, 0.314], [-6.153, 0.0, 0.314], [-7.692, 2.664, 0.314], [-3.077, 0.0, 0.314], [-4.615, 2.664, 0.314], [0.0, 0.0, 0.314], [-1.538, 2.664, 0.314], [-12.307, 0.0, 2.206], [-9.23, 0.0, 2.206], [-10.768, 2.664, 2.206], [-6.153, 0.0, 2.206], [-7.692, 2.664, 2.206], [-3.077, 0.0, 2.206], [-4.615, 2.664, 2.206], [0.0, 0.0, 2.206], [-1.538, 2.664, 2.206], [-1.538, 0.888, 2.831], [-12.307, -1.776, 2.831], [0.0, 3.553, 2.831], [-9.23, -1.776, 2.831], [-10.768, 0.888, 2.831], [-6.153, 3.553, 2.831], [-7.692, 0.888, 2.831], [-3.077, 3.553, 2.831], [-4.615, 0.888, 2.831], [-1.547, 0.888, 4.72], [-12.311, -1.77, 4.709], [-0.002, 3.555, 4.719], [-9.225, -1.776, 4.713], [-10.766, 0.892, 4.721], [-6.155, 3.555, 4.723], [-7.693, 0.888, 4.726], [-3.075, 3.553, 4.724], [-4.621, 0.889, 4.729], [-0.011, 1.775, 5.337], [-10.764, -0.893, 5.328], [-12.308, 1.788, 5.333], [-7.693, -0.889, 5.356], [-9.226, 1.783, 5.352], [-4.614, 4.437, 5.347], [-6.162, 1.782, 5.357], [-1.536, 4.443, 5.352], [-3.084, 1.778, 5.353], [-10.765, -0.899, 7.203], [-12.309, 1.794, 7.214], [-0.017, 1.776, 7.22], [-4.61, 4.433, 7.239], [-9.227, 1.787, 7.251], [-7.694, -0.884, 7.252], [-6.169, 1.787, 7.254], [-3.089, 1.778, 7.256], [-1.531, 4.447, 7.254], [-12.308, 0.005, 7.78], [-10.772, 2.658, 7.86], [-3.077, -0.004, 7.858], [-9.246, 0.007, 7.857], [-6.146, 0.004, 7.864], [-4.639, 2.661, 7.885], [-1.542, 2.667, 7.876], [-13.83, 2.679, 7.892], [-7.698, 2.682, 7.926], [-12.298, -0.013, 9.607], [-6.128, -0.01, 9.731], [-9.266, -0.0, 9.745], [-10.775, 2.62, 9.763], [-3.075, -0.011, 9.746], [-1.536, 2.672, 9.789], [-4.652, 2.644, 9.798], [-13.805, -2.641, 9.815], [-7.7, 2.695, 9.862], [-10.828, -0.91, 10.281], [-3.093, 1.774, 10.347], [-1.496, 4.462, 10.373], [-9.226, 1.752, 10.442], [-4.632, 4.426, 10.406], [-13.776, -0.798, 10.44], [-12.312, 1.654, 10.438], [-7.698, -0.776, 10.462], [-6.212, 1.692, 10.508], [-2.991, 0.013, 12.008], [-10.802, 2.785, 12.037], [-4.66, 2.607, 12.141], [-12.981, 0.122, 12.544], [-7.369, 0.236, 12.59], [-13.565, -2.568, 12.679], [-7.729, 2.862, 12.713], [-1.842, 2.751, 12.698], [-10.114, 0.14, 12.8], [-4.998, 0.155, 13.184], [-11.687, -1.256, 14.497], [-3.401, 1.461, 14.51], [-3.399, 4.11, 14.481], [-11.696, 1.487, 14.511], [-6.172, 4.088, 14.584], [-8.926, -1.186, 14.631], [-6.182, 1.542, 14.634], [-8.932, 1.516, 14.64], [-0.66, 4.108, 14.626], [-0.654, 1.447, 14.63], [-10.338, 0.152, 16.532], [-7.569, 2.821, 16.652], [-2.009, 2.785, 16.577], [-13.07, 2.793, 16.544], [-4.776, 0.139, 16.536], [-10.33, 2.821, 16.554], [-7.533, 0.153, 16.573], [-2.041, 0.117, 16.52], [-13.052, 0.127, 16.532], [-4.752, 2.812, 16.563], [-8.956, 1.483, 18.538], [-6.148, 4.142, 18.539], [-0.613, 4.121, 18.52], [-11.712, -1.189, 18.539], [-3.384, 1.46, 18.539], [-11.714, 1.474, 18.542], [-8.962, -1.174, 18.543], [-3.376, 4.128, 18.543], [-0.61, 1.452, 18.522], [-6.153, 1.475, 18.537], [-10.363, 0.161, 20.546], [-7.579, 2.807, 20.512], [-1.962, 2.776, 20.519], [-13.099, 2.796, 20.567], [-4.776, 0.144, 20.525], [-10.366, 2.815, 20.528], [-7.576, 0.148, 20.488], [-1.987, 0.12, 20.492], [-13.089, 0.129, 20.556], [-4.761, 2.799, 20.506], [-8.978, 1.504, 22.494], [-6.181, 4.133, 22.43], [-0.631, 4.12, 22.556], [-11.723, -1.195, 22.568], [-3.344, 1.452, 22.476], [-11.729, 1.479, 22.565], [-8.991, -1.136, 22.464], [-3.336, 4.098, 22.429], [-0.626, 1.455, 22.557], [-6.18, 1.475, 22.451]]}}], "notes_on_the_results": {"notes": ["in 1 of its 2 cells the two crystals have mixed, so the interface isn't abrupt: the barrier there is that of the mixed layer found, and not of the contact's own crystal and face, and the interface energy includes the heat of that reaction, as far as this thin cell and short search let it go", "the search could add or remove atoms at the chemical potentials given, as if from a reservoir, and the interface energy includes what that gained; had the two crystals been their only source, with pure elements left over, the same cells would give 0.81 J/m², or less if those elements reacted in turn"]}, "run_times": ["structure search with the learned potential PET-MAD, 3 runs (75 to 233 atoms): 491 to 844 s each on 16 vCPUs (AMD EPYC, Intel Xeon).", "r²SCAN relaxation in our DFT code, 2 runs (75 to 233 atoms): 165 to 434 s each on 16 vCPUs (AMD EPYC, Intel Xeon).", "r²SCAN single point in our DFT code (75 atoms): 145 s on 16 vCPUs (AMD EPYC).", "r²SCAN single point in our DFT code (233 atoms): 234 s on 16 vCPUs (AMD EPYC)."]}